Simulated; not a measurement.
{"formula": "Eu2O2(CO3)", "space_group": "Cmcm", "property": "a calculation that gave no result", "of": {"calculation": "magnetocrystalline anisotropy", "settings": {"functional": "r2SCAN", "self-consistent": true}}, "method": {"name": "magnetocrystalline anisotropy, for the crystal as relaxed in r²SCAN", "program": "dft"}, "notes": ["The remaining notes are on the crystal's structure and ground state.", "r²SCAN puts Eu's filled 4f levels too high, which narrows the gap of a compound of divalent Eu or closes it, and its volume can be 5% too small. It also binds trivalent Eu too weakly, by about 0.6 eV for each Eu atom beyond its usual error, in our test against measurement.", "Beside the open 4f shell of trivalent Ce, Eu or Yb, the gap in r²SCAN usually opens at the 4f levels, and was 4 to 8 times too narrow in our tests on five oxides.", "r²SCAN can choose the wrong magnetic order, or give one to a crystal that really has none."], "caution": "The crystal's structure or ground state is in some doubt; see the notes after the results.", "structure": {"cell": {"a": 3.885, "b": 6.925, "c": 15.329}, "sites": [["Eu", "8f", 0, 0.1673, 0.094], ["C", "4c", 0, 0.4224, 0.25], ["O", "4c", 0, 0.2382, 0.25], ["O", "8f", 0, 0.1648, 0.5563], ["O", "8f", 0, 0.4909, 0.6758]], "relaxed_in": "r²SCAN", "starting_structure": "a calculated one, made by putting other elements into a structure from the Materials Project or the Crystallography Open Database and relaxing it with the learned potential PET-OMat"}, "ground_state": {"method": "r²SCAN", "program": "dft", "energy_above_hull_meV_per_atom": 0, "magnetic_order": "ferromagnetic", "kind_of_order_is_decided_in_this_method": false}, "notes_on_the_results": {"notes": ["The anisotropy is not settled, since the spins' response to spin–orbit coupling comes out unstable. An unstable response may be the method's fault, or the calculated collinear order may be no minimum.", "The remaining notes are on the crystal's structure and ground state.", "Its Eu has a moment of about 6 μB, which marks it as trivalent, or nearly so. The real trivalent ion has no moment in its ground state, since its orbital moment, which is left out here, cancels its spin. r²SCAN also puts its one empty majority-spin 4f level at or just above the Fermi level, which closes any real gap or makes it far too narrow.", "The magnetic order is undecided, since the lowest states are too close to rank with confidence.", "The gap depends on the order: in r²SCAN and on the same k-points, another state, with opposed spins and no net moment, has a gap that is 0.11 eV wider."]}, "run_times": {"this_calculation": ["r²SCAN single point with force-theorem magnetic anisotropy, stopped by an error, 3 runs (16 atoms, 96 k-points, spin-polarised): 36 to 71 s each on 16 vCPUs, summing to 2.6 min."]}}